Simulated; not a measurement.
{"material": "amorphous Hf₀.₈Al₀.₂O₁.₉ on 3C-SiC", "family": "amorphous insulators on silicon, germanium and other cubic channels", "design": {"channel": "3C-SiC", "host": "Hf", "guest": "Al", "share": 0.2, "nitrogen": 0}, "what": "one periodic stack of amorphous Hf₀.₈Al₀.₂O₁.₉ and 3C-SiC(001), with two interfaces", "formula": "Al6Hf24C60O77Si70", "method": "A stack is periodic, with two abrupt interfaces on 3C-SiC(001), and has no native oxide, interlayer, hydrogen or fixed charge. Both of the channel's faces end in Si. The insulator has just enough extra anions to take the electrons of the faces' cut bonds. The insulator was melted and quenched between the faces by the learned potential PET-MAD, with every mass set to 25 u, under restraints that keep the channel whole, its back bonds free of anions, the anions apart and the film unpolarised. Then r²SCAN relaxed it for up to about eight steps at one k-point, with the channel's inner planes held, and lined up the two sides by the potentials at their atoms. The insulator's edges are medians over 6 cells of the glass alone, which PET-MAD quenched and r²SCAN relaxed. They are from PBE0 with 1/ε∞ of exact exchange, in one snapshot of PET-MAD's zero-point and 300 K vibrations. The channel's edges are HSE06's at r²SCAN's lattice, with the valence edge raised as spin–orbit coupling raises r²SCAN's. The code is our DFT code, but for the channel's lattice and spin–orbit shift and the glass's ε∞, which are VASP's.", "check_against_measurements": {"summary": "This method failed its check, against internal photoemission from one group on 12 channels and photoemission from seven groups on silicon. Between channels, a change in the insulator's conduction edge over the channel's valence edge was 0.68 eV off (root mean square), where 0.5 was allowed and predicting no change gives 0.70. A change of insulator was 0.69 eV off for electrons, against 0.64, and 0.87 for holes, against 0.92. Without silica, both were about twice as far off as predicting no change. Against internal photoemission, the conduction edges of insulators other than silica lay 0.5 eV too low on silicon, on average, and 0.5 eV too high on germanium. Barriers for holes were 0.7 eV too high on average, and Al₂O₃'s and HfO₂'s on silicon 0.9 to 2.3 eV too high. Nine of the alloy channels weren't compared, SiGe among them. The channel's gap, which the barrier for electrons subtracts, is unchecked, as are the density, the permittivity and the bonds.", "properties": {}}, "caveats": ["The potential feels no long-range field, and it sets where the ions near the interface end up, and so the interface's dipole. Melting eight pairs again in r²SCAN moved their mean barriers by up to 0.7 eV, and the standard errors leave that out.", "A stack has a gap if r²SCAN gives it over 0.3 eV at its one k-point. The others are averaged in, and the mean is unsound if they are the majority.", "By our own rule, a cell is partly crystallised if its cations' strongest Bragg peak is over half a perfect crystal's. Glassy ones have 0.15 to 0.4 of it, and some lie between.", "The hybrid's gaps of these glasses can miss those of real films by about 2 eV either way. Silica's is 9.9 eV against a measured 8.9 (Afanas'ev and Stesmans, 2000)."], "this_stack": {"electron_barrier_ev": 2.747, "hole_barrier_ev": 1.421, "r2scan_gap_at_one_k_point_ev": 2.648}, "mean_of_all_stacks": {"electron_barrier_ev": 2.66, "hole_barrier_ev": 1.508, "percent_with_a_gap": 100.0}, "partly_crystallised": false, "strongest_bragg_peak_of_the_cations": 0.413, "mean_atom_of_the_channel_faces": {"bonds_to_insulator_anions": 2.0, "bonds_to_insulator_cations": 0.0, "bonds_along_the_face": 0.0, "share_with_under_four_bonds": 0.0}, "largest_force_left_ev_angstrom": 0.047, "quench_ps": 13.8, "structure_from_learned_potential": {"lattice_angstrom": [[8.708, 4.354, 0.0], [-4.354, 8.708, 0.0], [0.0, 0.0, 29.088]], "sites_fractional": [["Si", 0.0186, 0.0042, 0.4446], ["Si", 0.3031, 0.1013, 0.4473], ["Si", 0.1646, 0.4046, 0.4565], ["Si", 0.5254, 0.5062, 0.4532], ["Si", 0.3714, 0.7951, 0.4481], ["Si", 0.7296, 0.9109, 0.4551], ["Si", 0.5951, 0.1993, 0.4479], ["Si", 0.8814, 0.294, 0.4457], ["Si", 0.8067, 0.6014, 0.4444], ["Si", 0.0926, 0.6998, 0.443], ["C", 0.247, 0.2598, 0.4162], ["C", 0.3465, 0.9499, 0.4103], ["C", 0.448, 0.6473, 0.4147], ["C", 0.5494, 0.3534, 0.413], ["C", 0.653, 0.046, 0.4145], ["C", 0.7528, 0.7576, 0.4136], ["C", 0.847, 0.4488, 0.4092], ["C", 0.9486, 0.1494, 0.4104], ["C", 0.0511, 0.8511, 0.4081], ["C", 0.1441, 0.5454, 0.4115], ["Si", 0.1007, 0.2035, 0.3746], ["Si", 0.2015, 0.9005, 0.372], ["Si", 0.2999, 0.5959, 0.375], ["Si", 0.3975, 0.305, 0.3761], ["Si", 0.5013, 0.9971, 0.3751], ["Si", 0.5983, 0.7026, 0.3757], ["Si", 0.6965, 0.3997, 0.3732], ["Si", 0.7989, 0.0981, 0.3738], ["Si", 0.8991, 0.8022, 0.3729], ["Si", 0.9982, 0.4976, 0.3728], ["C", 0.15, 0.05, 0.3368], ["C", 0.45, 0.15, 0.3368], ["C", 0.35, 0.45, 0.3368], ["C", 0.65, 0.55, 0.3368], ["C", 0.55, 0.85, 0.3368], ["C", 0.85, 0.95, 0.3368], ["C", 0.75, 0.25, 0.3368], ["C", 0.05, 0.35, 0.3368], ["C", 0.95, 0.65, 0.3368], ["C", 0.25, 0.75, 0.3368], ["Si", 0.0, 0.0, 0.2994], ["Si", 0.3, 0.1, 0.2994], ["Si", 0.2, 0.4, 0.2994], ["Si", 0.5, 0.5, 0.2994], ["Si", 0.4, 0.8, 0.2994], ["Si", 0.7, 0.9, 0.2994], ["Si", 0.6, 0.2, 0.2994], ["Si", 0.9, 0.3, 0.2994], ["Si", 0.8, 0.6, 0.2994], ["Si", 0.1, 0.7, 0.2994], ["C", 0.25, 0.25, 0.2619], ["C", 0.35, 0.95, 0.2619], ["C", 0.45, 0.65, 0.2619], ["C", 0.55, 0.35, 0.2619], ["C", 0.65, 0.05, 0.2619], ["C", 0.75, 0.75, 0.2619], ["C", 0.85, 0.45, 0.2619], ["C", 0.95, 0.15, 0.2619], ["C", 0.05, 0.85, 0.2619], ["C", 0.15, 0.55, 0.2619], ["Si", 0.1, 0.2, 0.2245], ["Si", 0.2, 0.9, 0.2245], ["Si", 0.3, 0.6, 0.2245], ["Si", 0.4, 0.3, 0.2245], ["Si", 0.5, 1.0, 0.2245], ["Si", 0.6, 0.7, 0.2245], ["Si", 0.7, 0.4, 0.2245], ["Si", 0.8, 0.1, 0.2245], ["Si", 0.9, 0.8, 0.2245], ["Si", 1.0, 0.5, 0.2245], ["C", 0.15, 0.05, 0.1871], ["C", 0.45, 0.15, 0.1871], ["C", 0.35, 0.45, 0.1871], ["C", 0.65, 0.55, 0.1871], ["C", 0.55, 0.85, 0.1871], ["C", 0.85, 0.95, 0.1871], ["C", 0.75, 0.25, 0.1871], ["C", 0.05, 0.35, 0.1871], ["C", 0.95, 0.65, 0.1871], ["C", 0.25, 0.75, 0.1871], ["Si", 0.0, 0.0, 0.1497], ["Si", 0.3, 0.1, 0.1497], ["Si", 0.2, 0.4, 0.1497], ["Si", 0.5, 0.5, 0.1497], ["Si", 0.4, 0.8, 0.1497], ["Si", 0.7, 0.9, 0.1497], ["Si", 0.6, 0.2, 0.1497], ["Si", 0.9, 0.3, 0.1497], ["Si", 0.8, 0.6, 0.1497], ["Si", 0.1, 0.7, 0.1497], ["C", 0.25, 0.25, 0.1123], ["C", 0.35, 0.95, 0.1123], ["C", 0.45, 0.65, 0.1123], ["C", 0.55, 0.35, 0.1123], ["C", 0.65, 0.05, 0.1123], ["C", 0.75, 0.75, 0.1123], ["C", 0.85, 0.45, 0.1123], ["C", 0.95, 0.15, 0.1123], ["C", 0.05, 0.85, 0.1123], ["C", 0.15, 0.55, 0.1123], ["Si", 0.0998, 0.199, 0.071], ["Si", 0.1981, 0.9016, 0.0754], ["Si", 0.2991, 0.5972, 0.0769], ["Si", 0.397, 0.299, 0.0739], ["Si", 0.504, 0.001, 0.0745], ["Si", 0.6006, 0.7013, 0.0772], ["Si", 0.699, 0.3994, 0.076], ["Si", 0.7984, 0.1003, 0.0719], ["Si", 0.8979, 0.8029, 0.0756], ["Si", 0.0027, 0.4964, 0.0751], ["C", 0.1454, 0.0443, 0.0328], ["C", 0.4534, 0.1482, 0.0355], ["C", 0.3431, 0.4524, 0.0369], ["C", 0.649, 0.5523, 0.0414], ["C", 0.5535, 0.847, 0.0386], ["C", 0.8447, 0.9469, 0.0329], ["C", 0.7462, 0.2553, 0.0348], ["C", 0.0538, 0.351, 0.0315], ["C", 0.9499, 0.65, 0.0418], ["C", 0.2522, 0.7473, 0.0419], ["Si", 0.997, 0.9686, 0.9923], ["Si", 0.3087, 0.0741, 0.9996], ["Si", 0.202, 0.4229, 0.991], ["Si", 0.4963, 0.5155, 0.0063], ["Si", 0.4007, 0.7916, 0.0064], ["Si", 0.6976, 0.8712, 0.9961], ["Si", 0.5888, 0.2326, 0.9971], ["Si", 0.8913, 0.3221, 0.9969], ["Si", 0.8013, 0.5988, 0.0066], ["Si", 0.1011, 0.6984, 0.0079], ["O", 0.3259, 0.751, 0.9034], ["Hf", 0.4942, 0.9173, 0.5524], ["O", 0.1667, 0.7266, 0.7769], ["Hf", 0.78, 0.0961, 0.9163], ["O", 0.4516, 0.4649, 0.5003], ["O", 0.2572, 0.4077, 0.9368], ["O", 0.6546, 0.6847, 0.6609], ["Hf", 0.2855, 0.0927, 0.6042], ["O", 0.3224, 0.3293, 0.6044], ["O", 0.6418, 0.9305, 0.9469], ["O", 0.6832, 0.9037, 0.5091], ["O", 0.4107, 0.83, 0.7024], ["O", 0.175, 0.5688, 0.5932], ["O", 0.7034, 0.0001, 0.8582], ["Hf", 0.3758, 0.5137, 0.5616], ["O", 0.3042, 0.1123, 0.6768], ["O", 0.9037, 0.2297, 0.9529], ["O", 0.1967, 0.4789, 0.5066], ["Hf", 0.8995, 0.3581, 0.7207], ["O", 0.2694, 0.9641, 0.5518], ["O", 0.878, 0.1719, 0.6865], ["O", 0.4612, 0.8908, 0.8204], ["O", 0.8465, 0.2292, 0.8625], ["Hf", 0.8083, 0.6973, 0.7186], ["O", 0.9229, 0.081, 0.7899], ["O", 0.4217, 0.931, 0.6202], ["Al", 0.5501, 0.557, 0.8463], ["O", 0.9867, 0.3803, 0.5742], ["O", 0.5448, 0.4824, 0.6011], ["O", 0.7578, 0.7272, 0.9754], ["O", 0.5118, 0.2093, 0.8418], ["O", 0.9286, 0.7089, 0.6641], ["O", 0.6748, 0.5591, 0.4748], ["O", 0.0718, 0.8272, 0.9761], ["O", 0.9314, 0.428, 0.6555], ["O", 0.3743, 0.7198, 0.5654], ["O", 0.8921, 0.944, 0.4754], ["O", 0.953, 0.6431, 0.4747], ["Al", 0.0055, 0.8685, 0.6575], ["O", 0.6055, 0.1797, 0.9438], ["O", 0.4616, 0.4566, 0.888], ["O", 0.4715, 0.3422, 0.6921], ["O", 0.0308, 0.3286, 0.7777], ["Al", 0.3125, 0.2642, 0.7113], ["O", 0.4529, 0.6549, 0.9773], ["O", 0.9301, 0.9875, 0.9413], ["O", 0.8273, 0.6172, 0.5692], ["Hf", 0.554, 0.4687, 0.7435], ["Hf", 0.4845, 0.8694, 0.8954], ["O", 0.5338, 0.3818, 0.9764], ["Hf", 0.276, 0.5635, 0.8849], ["Hf", 0.7491, 0.5334, 0.6246], ["O", 0.1369, 0.5728, 0.9745], ["Hf", 0.0518, 0.9161, 0.7783], ["O", 0.6631, 0.8736, 0.5921], ["O", 0.7499, 0.9025, 0.7045], ["O", 0.74, 0.2494, 0.4739], ["O", 0.6442, 0.0352, 0.7706], ["Hf", 0.391, 0.2557, 0.9045], ["O", 0.8581, 0.0985, 0.5516], ["O", 0.7191, 0.2683, 0.7475], ["Al", 0.7307, 0.0903, 0.7149], ["O", 0.906, 0.9692, 0.6217], ["O", 0.4811, 0.1357, 0.5763], ["O", 0.0129, 0.3454, 0.4756], ["O", 0.3327, 0.2367, 0.7691], ["O", 0.6263, 0.7198, 0.8613], ["O", 0.1688, 0.3739, 0.6992], ["O", 0.3901, 0.0431, 0.8888], ["O", 0.1003, 0.1861, 0.6183], ["O", 0.2854, 0.1825, 0.9604], ["Hf", 0.0359, 0.2082, 0.832], ["O", 0.0725, 0.9323, 0.7098], ["O", 0.6028, 0.6938, 0.762], ["O", 0.6251, 0.4383, 0.8074], ["O", 0.731, 0.4952, 0.7069], ["O", 0.3625, 0.9267, 0.9755], ["Hf", 0.3766, 0.757, 0.7696], ["O", 0.1568, 0.0535, 0.4727], ["Hf", 0.5365, 0.2685, 0.628], ["Hf", 0.6915, 0.1963, 0.8134], ["O", 0.8429, 0.4702, 0.9751], ["O", 0.4498, 0.146, 0.4745], ["O", 0.9649, 0.558, 0.7433], ["O", 0.0406, 0.7791, 0.5556], ["O", 0.2246, 0.747, 0.4728], ["Hf", 0.894, 0.1839, 0.612], ["O", 0.6098, 0.0989, 0.6671], ["O", 0.3883, 0.6182, 0.8264], ["O", 0.1309, 0.514, 0.84], ["O", 0.1408, 0.023, 0.8312], ["O", 0.4629, 0.8437, 0.4887], ["Hf", 0.8498, 0.9004, 0.5578], ["O", 0.2752, 0.9581, 0.7605], ["O", 0.8692, 0.8001, 0.7817], ["O", 0.358, 0.5511, 0.7439], ["Al", 0.2112, 0.8051, 0.5785], ["Hf", 0.0144, 0.5599, 0.5451], ["Hf", 0.1261, 0.3937, 0.6301], ["O", 0.7287, 0.3156, 0.6151], ["Hf", 0.5817, 0.8785, 0.6594], ["O", 0.2368, 0.2462, 0.8581], ["Hf", 0.3434, 0.0862, 0.8163], ["Hf", 0.6818, 0.8554, 0.8074], ["O", 0.1777, 0.8799, 0.635], ["Hf", 0.15, 0.5168, 0.772], ["Al", 0.2617, 0.9424, 0.6962]]}, "structure_after_r2scan": {"lattice_angstrom": [[8.708, 4.354, 0.0], [-4.354, 8.708, 0.0], [0.0, 0.0, 29.088]], "sites_fractional": [["Si", 0.0205, 0.0052, 0.4445], ["Si", 0.3047, 0.1019, 0.4473], ["Si", 0.1669, 0.4048, 0.4554], ["Si", 0.5277, 0.5058, 0.4533], ["Si", 0.3759, 0.7982, 0.4482], ["Si", 0.7321, 0.9082, 0.4555], ["Si", 0.5972, 0.2, 0.4479], ["Si", 0.8839, 0.2945, 0.4457], ["Si", 0.8097, 0.6017, 0.4446], ["Si", 0.0963, 0.7007, 0.443], ["C", 0.2479, 0.2601, 0.4159], ["C", 0.3474, 0.9509, 0.4099], ["C", 0.45, 0.648, 0.4151], ["C", 0.5511, 0.3537, 0.4128], ["C", 0.6543, 0.0451, 0.4149], ["C", 0.7556, 0.7573, 0.4135], ["C", 0.8489, 0.4492, 0.4093], ["C", 0.95, 0.1499, 0.4103], ["C", 0.0528, 0.8517, 0.4082], ["C", 0.1453, 0.5463, 0.411], ["Si", 0.1014, 0.2038, 0.3747], ["Si", 0.2024, 0.9008, 0.3721], ["Si", 0.301, 0.5965, 0.3753], ["Si", 0.3987, 0.3049, 0.3761], ["Si", 0.5022, 0.9974, 0.3753], ["Si", 0.5999, 0.7026, 0.376], ["Si", 0.6979, 0.4004, 0.3734], ["Si", 0.7998, 0.0979, 0.3742], ["Si", 0.9006, 0.8028, 0.3731], ["Si", 0.9992, 0.498, 0.3728], ["C", 0.15, 0.05, 0.3368], ["C", 0.45, 0.15, 0.3368], ["C", 0.35, 0.45, 0.3368], ["C", 0.65, 0.55, 0.3368], ["C", 0.55, 0.85, 0.3368], ["C", 0.85, 0.95, 0.3368], ["C", 0.75, 0.25, 0.3368], ["C", 0.05, 0.35, 0.3368], ["C", 0.95, 0.65, 0.3368], ["C", 0.25, 0.75, 0.3368], ["Si", 0.0, 0.0, 0.2994], ["Si", 0.3, 0.1, 0.2994], ["Si", 0.2, 0.4, 0.2994], ["Si", 0.5, 0.5, 0.2994], ["Si", 0.4, 0.8, 0.2994], ["Si", 0.7, 0.9, 0.2994], ["Si", 0.6, 0.2, 0.2994], ["Si", 0.9, 0.3, 0.2994], ["Si", 0.8, 0.6, 0.2994], ["Si", 0.1, 0.7, 0.2994], ["C", 0.25, 0.25, 0.2619], ["C", 0.35, 0.95, 0.2619], ["C", 0.45, 0.65, 0.2619], ["C", 0.55, 0.35, 0.2619], ["C", 0.65, 0.05, 0.2619], ["C", 0.75, 0.75, 0.2619], ["C", 0.85, 0.45, 0.2619], ["C", 0.95, 0.15, 0.2619], ["C", 0.05, 0.85, 0.2619], ["C", 0.15, 0.55, 0.2619], ["Si", 0.1, 0.2, 0.2245], ["Si", 0.2, 0.9, 0.2245], ["Si", 0.3, 0.6, 0.2245], ["Si", 0.4, 0.3, 0.2245], ["Si", 0.5, 1.0, 0.2245], ["Si", 0.6, 0.7, 0.2245], ["Si", 0.7, 0.4, 0.2245], ["Si", 0.8, 0.1, 0.2245], ["Si", 0.9, 0.8, 0.2245], ["Si", 1.0, 0.5, 0.2245], ["C", 0.15, 0.05, 0.1871], ["C", 0.45, 0.15, 0.1871], ["C", 0.35, 0.45, 0.1871], ["C", 0.65, 0.55, 0.1871], ["C", 0.55, 0.85, 0.1871], ["C", 0.85, 0.95, 0.1871], ["C", 0.75, 0.25, 0.1871], ["C", 0.05, 0.35, 0.1871], ["C", 0.95, 0.65, 0.1871], ["C", 0.25, 0.75, 0.1871], ["Si", 0.0, 0.0, 0.1497], ["Si", 0.3, 0.1, 0.1497], ["Si", 0.2, 0.4, 0.1497], ["Si", 0.5, 0.5, 0.1497], ["Si", 0.4, 0.8, 0.1497], ["Si", 0.7, 0.9, 0.1497], ["Si", 0.6, 0.2, 0.1497], ["Si", 0.9, 0.3, 0.1497], ["Si", 0.8, 0.6, 0.1497], ["Si", 0.1, 0.7, 0.1497], ["C", 0.25, 0.25, 0.1123], ["C", 0.35, 0.95, 0.1123], ["C", 0.45, 0.65, 0.1123], ["C", 0.55, 0.35, 0.1123], ["C", 0.65, 0.05, 0.1123], ["C", 0.75, 0.75, 0.1123], ["C", 0.85, 0.45, 0.1123], ["C", 0.95, 0.15, 0.1123], ["C", 0.05, 0.85, 0.1123], ["C", 0.15, 0.55, 0.1123], ["Si", 0.1006, 0.1986, 0.0709], ["Si", 0.1985, 0.9005, 0.075], ["Si", 0.2994, 0.5965, 0.0768], ["Si", 0.3979, 0.2985, 0.0737], ["Si", 0.504, 0.0004, 0.0743], ["Si", 0.6011, 0.7009, 0.077], ["Si", 0.6994, 0.399, 0.0759], ["Si", 0.7994, 0.1001, 0.0721], ["Si", 0.8984, 0.8021, 0.0754], ["Si", 0.0034, 0.4959, 0.0748], ["C", 0.1468, 0.0442, 0.0328], ["C", 0.4539, 0.1477, 0.0354], ["C", 0.3447, 0.4516, 0.0372], ["C", 0.6501, 0.5518, 0.0416], ["C", 0.5538, 0.8466, 0.0386], ["C", 0.8462, 0.9474, 0.033], ["C", 0.7483, 0.2547, 0.0353], ["C", 0.0561, 0.3502, 0.0316], ["C", 0.9505, 0.6492, 0.042], ["C", 0.2522, 0.7459, 0.0419], ["Si", 0.0001, 0.9681, 0.9928], ["Si", 0.3095, 0.0743, 0.9992], ["Si", 0.2068, 0.4222, 0.9907], ["Si", 0.4978, 0.5137, 0.0066], ["Si", 0.4008, 0.7907, 0.0062], ["Si", 0.6994, 0.8709, 0.9967], ["Si", 0.592, 0.2305, 0.9978], ["Si", 0.8936, 0.3219, 0.9976], ["Si", 0.8021, 0.5981, 0.0067], ["Si", 0.1016, 0.6958, 0.0077], ["O", 0.3437, 0.7481, 0.9015], ["Hf", 0.5107, 0.9108, 0.553], ["O", 0.189, 0.7202, 0.7775], ["Hf", 0.7885, 0.0966, 0.9166], ["O", 0.4593, 0.4601, 0.5008], ["O", 0.2713, 0.4095, 0.9373], ["O", 0.6708, 0.6774, 0.6619], ["Hf", 0.3066, 0.0914, 0.6043], ["O", 0.3434, 0.3278, 0.6045], ["O", 0.6489, 0.9317, 0.947], ["O", 0.6931, 0.889, 0.5099], ["O", 0.43, 0.8248, 0.7026], ["O", 0.1969, 0.5688, 0.593], ["O", 0.7203, 0.9936, 0.8583], ["Hf", 0.398, 0.5106, 0.5634], ["O", 0.3197, 0.1058, 0.6769], ["O", 0.9073, 0.2295, 0.9536], ["O", 0.2039, 0.4787, 0.5047], ["Hf", 0.9201, 0.3513, 0.7213], ["O", 0.2845, 0.9609, 0.5533], ["O", 0.9001, 0.1645, 0.6871], ["O", 0.4806, 0.8868, 0.8198], ["O", 0.8636, 0.2226, 0.8621], ["Hf", 0.8284, 0.6908, 0.7196], ["O", 0.9439, 0.0742, 0.7893], ["O", 0.4401, 0.9272, 0.6208], ["Al", 0.572, 0.5495, 0.8467], ["O", 0.0054, 0.3831, 0.575], ["O", 0.5676, 0.4802, 0.6006], ["O", 0.7582, 0.7266, 0.9759], ["O", 0.5319, 0.2034, 0.8423], ["O", 0.9411, 0.6973, 0.6619], ["O", 0.6771, 0.5604, 0.4745], ["O", 0.0708, 0.825, 0.9766], ["O", 0.9541, 0.4196, 0.6564], ["O", 0.3957, 0.7177, 0.5646], ["O", 0.8942, 0.9473, 0.4754], ["O", 0.9565, 0.6445, 0.4746], ["Al", 0.0241, 0.8557, 0.657], ["O", 0.6125, 0.1787, 0.9445], ["O", 0.4804, 0.4504, 0.8879], ["O", 0.493, 0.3372, 0.6914], ["O", 0.0516, 0.3224, 0.7778], ["Al", 0.3348, 0.2583, 0.7106], ["O", 0.4537, 0.6529, 0.9778], ["O", 0.9385, 0.9896, 0.9411], ["O", 0.8441, 0.6179, 0.5688], ["Hf", 0.574, 0.4642, 0.7431], ["Hf", 0.5027, 0.866, 0.8939], ["O", 0.5364, 0.3792, 0.9772], ["Hf", 0.2967, 0.5598, 0.8836], ["Hf", 0.7744, 0.5324, 0.6253], ["O", 0.1379, 0.5698, 0.9748], ["Hf", 0.0736, 0.9082, 0.7785], ["O", 0.6809, 0.8685, 0.593], ["O", 0.7719, 0.8962, 0.7039], ["O", 0.7424, 0.2496, 0.4737], ["O", 0.6647, 0.028, 0.7703], ["Hf", 0.4051, 0.2513, 0.905], ["O", 0.8656, 0.0943, 0.5537], ["O", 0.7396, 0.2608, 0.7472], ["Al", 0.7519, 0.0832, 0.715], ["O", 0.9297, 0.9619, 0.6216], ["O", 0.5011, 0.1319, 0.5765], ["O", 0.0158, 0.3454, 0.4754], ["O", 0.3588, 0.2341, 0.7684], ["O", 0.6461, 0.7136, 0.8613], ["O", 0.1928, 0.3699, 0.6989], ["O", 0.4065, 0.0389, 0.8884], ["O", 0.1205, 0.1855, 0.6169], ["O", 0.2876, 0.1795, 0.9587], ["Hf", 0.054, 0.2007, 0.8319], ["O", 0.0898, 0.9173, 0.7099], ["O", 0.6253, 0.6896, 0.7617], ["O", 0.646, 0.4323, 0.807], ["O", 0.7536, 0.4896, 0.7077], ["O", 0.3617, 0.926, 0.9761], ["Hf", 0.3972, 0.7526, 0.7694], ["O", 0.1588, 0.0537, 0.4727], ["Hf", 0.56, 0.2651, 0.6278], ["Hf", 0.7099, 0.1909, 0.813], ["O", 0.8441, 0.4691, 0.9757], ["O", 0.4511, 0.1492, 0.4739], ["O", 0.9879, 0.5528, 0.7423], ["O", 0.0591, 0.7769, 0.5559], ["O", 0.2294, 0.7478, 0.4724], ["Hf", 0.9145, 0.1779, 0.6133], ["O", 0.6322, 0.0945, 0.6667], ["O", 0.4128, 0.612, 0.8257], ["O", 0.154, 0.5089, 0.8387], ["O", 0.1623, 0.0179, 0.8308], ["O", 0.4683, 0.855, 0.4876], ["Hf", 0.8646, 0.8952, 0.5582], ["O", 0.2933, 0.9541, 0.7599], ["O", 0.8902, 0.7934, 0.782], ["O", 0.3794, 0.5475, 0.7431], ["Al", 0.2302, 0.7989, 0.5793], ["Hf", 0.0324, 0.5598, 0.5448], ["Hf", 0.1465, 0.3924, 0.6299], ["O", 0.7513, 0.3141, 0.6164], ["Hf", 0.6005, 0.8727, 0.6598], ["O", 0.2556, 0.243, 0.8571], ["Hf", 0.3638, 0.0829, 0.8158], ["Hf", 0.7036, 0.8492, 0.8077], ["O", 0.1977, 0.8665, 0.6364], ["Hf", 0.1724, 0.5101, 0.7709], ["Al", 0.279, 0.9339, 0.6955]]}, "definitions": "The barrier for holes is the channel's valence edge less the insulator's, and that for electrons is the insulator's conduction edge less the channel's. By our own rule, the glass's valence edge passes over one filled level for every 20 anions, which in oxides usually puts it 0.2 to 0.7 eV under the highest, and with nitrogen can put it further. Its conduction edge passes over up to as many empty levels that are spread over fewer than ten atoms.", "run_times": ["r²SCAN and HSE06 on the channel's crystal in our DFT code (8 atoms): 9 s on 16 vCPUs (AMD EPYC).", "melt, quench and vibrations of the glass with PET-MAD, 6 runs (116 atoms): 1,861 to 2,797 s each on 4 vCPUs (AMD EPYC).", "r²SCAN relaxation of the glass in our DFT code, 6 runs (116 atoms): 190 to 754 s each on 16 vCPUs (AMD EPYC, Intel Xeon).", "levels of the glass in our DFT code, once with HSE06 and twice with dielectric-dependent PBE0, 6 runs (116 atoms): 586 to 992 s each on 16 vCPUs (AMD EPYC, Intel Xeon).", "melt and quench of the insulator on the channel with PET-MAD, 10 runs (237 atoms): 567 to 1,120 s each on 16 vCPUs (AMD EPYC, Intel Xeon).", "r²SCAN relaxation of the stack in our DFT code, 10 runs (237 atoms): 98 to 261 s each on 16 vCPUs (AMD EPYC, Intel Xeon)."]}